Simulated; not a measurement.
{"material": "amorphous Ga₀.₇Al₀.₃O₁.₅ on GaN", "family": "amorphous insulators on GaN and silicon carbide", "design": {"channel": "GaN", "host": "Ga", "guest": "Al", "share": 0.3, "nitrogen": 0}, "what": "one periodic stack of amorphous Ga₀.₇Al₀.₃O₁.₅ and GaN(0001), with two interfaces", "formula": "Al15Ga155H18N120O84", "method": "Quenched from the melt with the learned potential PET-MAD, and partly relaxed in r²SCAN with the channel's inner planes held. The barriers use this stack's line-up, HSE06 edges for the channel, and dielectric-dependent PBE0 edges for the vibrating glass. The channel is two mirrored halves, whose backs are capped with hydrogen and face each other across a gap.", "check_against_measurements": {"summary": "Barriers for holes were compared with 18 photoemission values from three groups, mostly of simple oxides on GaN. A change of insulator within one group's values was 0.63 eV off, against 1.03 eV for predicting no change, but among the metal oxides alone it was hardly better than predicting no change. Barriers for electrons failed the same check (1.6 eV off, no better than no change), and oxynitrides, the interface's own dipole and the other properties are unchecked.", "properties": {"barrier for holes": {"bar": "missed, with an error in a change of 0.63 eV, where 0.5 was allowed and predicting no change gives 1.03", "least_change_taken_as_resolved": "0.65 eV"}}, "failed": {"barrier for electrons": "an error in a change of 1.63 eV, against a bar of 0.50 and 1.60 for predicting no change"}}, "known_limit": "Against 12 measured cases on GaN and SiC, ten of this method's conduction edges were within about 0.8 eV, as often high as low. MgO's was about 3 eV too low, and that of an oxide of Al and Ti 1.5 eV too high. So a change in the barrier for electrons between insulators was no better than predicting none.", "caveats": ["By our own rule, a cell is partly crystallised if its cations' strongest Bragg peak is over half a perfect crystal's. Glassy ones have 0.15 to 0.4 of it, and some lie between.", "The hybrid's gaps of these glasses can miss those of real films by about 2 eV either way. Silica's is 9.9 eV against a measured 8.9 (Afanas'ev and Stesmans, 2000), and MgO's barriers on GaN are 2.3 eV for holes and 0.1 for electrons, against a measured 1.2 and 2.8 (Supardan and colleagues, 2019)."], "against_photoemission": "This very pair wasn't compared. In the check's Ga₂O₃ on GaN, the insulator's conduction edge over the channel's valence edge is 0.38 eV below one group's measured value, and the barrier for holes is within 0.1 eV of one group's measured value. This design may miss by another amount.", "quench_ps": 13.8, "partly_crystallised": false, "strongest_bragg_peak_of_the_cations": 0.313, "barriers_ev": {"electrons": 0.55, "holes": 1.675}, "r2scan_gap_at_one_k_point_ev": 2.337, "largest_force_left_ev_angstrom": 0.109, "structure_from_learned_potential": {"lattice_angstrom": [[9.567, 5.524, 0.0], [-9.567, 5.524, 0.0], [0.0, 0.0, 45.583]], "sites_fractional": [["Ga", 0.9965, 0.4978, 0.6162], ["Ga", 0.1605, 0.8297, 0.617], ["Ga", 0.994, 0.9969, 0.6175], ["Ga", 0.1594, 0.3261, 0.6159], ["Ga", 0.3164, 0.6516, 0.6179], ["Ga", 0.3311, 0.1597, 0.6145], ["Ga", 0.4927, 0.4961, 0.6125], ["Ga", 0.6619, 0.8299, 0.6142], ["Ga", 0.4986, 0.9958, 0.6146], ["Ga", 0.6629, 0.3334, 0.6127], ["Ga", 0.8312, 0.6667, 0.6134], ["Ga", 0.8294, 0.1632, 0.6152], ["N", 0.1598, 0.6641, 0.6018], ["N", 0.3304, 0.9931, 0.6015], ["N", 0.1626, 0.1596, 0.6024], ["N", 0.3243, 0.4931, 0.6006], ["N", 0.4894, 0.8224, 0.6028], ["N", 0.4943, 0.3288, 0.5999], ["N", 0.6626, 0.6634, 0.6009], ["N", 0.8297, 0.9967, 0.6007], ["N", 0.6639, 0.1656, 0.6011], ["N", 0.8325, 0.5001, 0.6007], ["N", 0.9968, 0.8343, 0.6016], ["N", 0.9957, 0.3315, 0.6019], ["Ga", 0.1662, 0.6667, 0.5592], ["Ga", 0.3327, 0.9987, 0.5587], ["Ga", 0.1658, 0.1655, 0.5591], ["Ga", 0.3315, 0.4995, 0.5584], ["Ga", 0.4978, 0.8309, 0.5592], ["Ga", 0.499, 0.3325, 0.5577], ["Ga", 0.6665, 0.6666, 0.558], ["Ga", 0.8337, 0.9998, 0.5585], ["Ga", 0.6667, 0.1663, 0.5583], ["Ga", 0.8343, 0.5004, 0.5581], ["Ga", 0.0006, 0.8347, 0.5589], ["Ga", 0.9997, 0.3335, 0.5589], ["N", 0.0, 0.5, 0.5445], ["N", 0.1667, 0.8333, 0.5445], ["N", 0.0, 0.0, 0.5445], ["N", 0.1667, 0.3333, 0.5445], ["N", 0.3333, 0.6667, 0.5445], ["N", 0.3333, 0.1667, 0.5445], ["N", 0.5, 0.5, 0.5445], ["N", 0.6667, 0.8333, 0.5445], ["N", 0.5, 0.0, 0.5445], ["N", 0.6667, 0.3333, 0.5445], ["N", 0.8333, 0.6667, 0.5445], ["N", 0.8333, 0.1667, 0.5445], ["Ga", 0.0, 0.5, 0.5016], ["Ga", 0.1667, 0.8333, 0.5016], ["Ga", 0.0, 0.0, 0.5016], ["Ga", 0.1667, 0.3333, 0.5016], ["Ga", 0.3333, 0.6667, 0.5016], ["Ga", 0.3333, 0.1667, 0.5016], ["Ga", 0.5, 0.5, 0.5016], ["Ga", 0.6667, 0.8333, 0.5016], ["Ga", 0.5, 0.0, 0.5016], ["Ga", 0.6667, 0.3333, 0.5016], ["Ga", 0.8333, 0.6667, 0.5016], ["Ga", 0.8333, 0.1667, 0.5016], ["N", 0.1667, 0.6667, 0.4875], ["N", 0.3333, 1.0, 0.4875], ["N", 0.1667, 0.1667, 0.4875], ["N", 0.3333, 0.5, 0.4875], ["N", 0.5, 0.8333, 0.4875], ["N", 0.5, 0.3333, 0.4875], ["N", 0.6667, 0.6667, 0.4875], ["N", 0.8333, 1.0, 0.4875], ["N", 0.6667, 0.1667, 0.4875], ["N", 0.8333, 0.5, 0.4875], ["N", 0.0, 0.8333, 0.4875], ["N", 1.0, 0.3333, 0.4875], ["Ga", 0.1667, 0.6667, 0.4446], ["Ga", 0.3333, 1.0, 0.4446], ["Ga", 0.1667, 0.1667, 0.4446], ["Ga", 0.3333, 0.5, 0.4446], ["Ga", 0.5, 0.8333, 0.4446], ["Ga", 0.5, 0.3333, 0.4446], ["Ga", 0.6667, 0.6667, 0.4446], ["Ga", 0.8333, 1.0, 0.4446], ["Ga", 0.6667, 0.1667, 0.4446], ["Ga", 0.8333, 0.5, 0.4446], ["Ga", 0.0, 0.8333, 0.4446], ["Ga", 1.0, 0.3333, 0.4446], ["N", 0.0, 0.5, 0.4306], ["N", 0.1667, 0.8333, 0.4306], ["N", 0.0, 0.0, 0.4306], ["N", 0.1667, 0.3333, 0.4306], ["N", 0.3333, 0.6667, 0.4306], ["N", 0.3333, 0.1667, 0.4306], ["N", 0.5, 0.5, 0.4306], ["N", 0.6667, 0.8333, 0.4306], ["N", 0.5, 0.0, 0.4306], ["N", 0.6667, 0.3333, 0.4306], ["N", 0.8333, 0.6667, 0.4306], ["N", 0.8333, 0.1667, 0.4306], ["Ga", 0.0, 0.5, 0.3876], ["Ga", 0.1667, 0.8333, 0.3876], ["Ga", 0.0, 0.0, 0.3876], ["Ga", 0.1667, 0.3333, 0.3876], ["Ga", 0.3333, 0.6667, 0.3876], ["Ga", 0.3333, 0.1667, 0.3876], ["Ga", 0.5, 0.5, 0.3876], ["Ga", 0.6667, 0.8333, 0.3876], ["Ga", 0.5, 0.0, 0.3876], ["Ga", 0.6667, 0.3333, 0.3876], ["Ga", 0.8333, 0.6667, 0.3876], ["Ga", 0.8333, 0.1667, 0.3876], ["N", 0.1667, 0.6667, 0.3736], ["N", 0.3333, 1.0, 0.3736], ["N", 0.1667, 0.1667, 0.3736], ["N", 0.3333, 0.5, 0.3736], ["N", 0.5, 0.8333, 0.3736], ["N", 0.5, 0.3333, 0.3736], ["N", 0.6667, 0.6667, 0.3736], ["N", 0.8333, 1.0, 0.3736], ["N", 0.6667, 0.1667, 0.3736], ["N", 0.8333, 0.5, 0.3736], ["N", 0.0, 0.8333, 0.3736], ["N", 1.0, 0.3333, 0.3736], ["H", 0.3333, 1.0, 0.3512], ["H", 0.1667, 0.1667, 0.3512], ["H", 0.3333, 0.5, 0.3512], ["H", 0.5, 0.8333, 0.3512], ["H", 0.6667, 0.6667, 0.3512], ["H", 0.6667, 0.1667, 0.3512], ["H", 0.8333, 0.5, 0.3512], ["H", 0.0, 0.8333, 0.3512], ["H", 1.0, 0.3333, 0.3512], ["Ga", 0.9996, 0.4992, 0.0006], ["Ga", 0.1706, 0.8348, 0.9996], ["Ga", 0.0086, 0.0045, 0.997], ["Ga", 0.1667, 0.3309, 0.0009], ["Ga", 0.3324, 0.6633, 0.0027], ["Ga", 0.3437, 0.1655, 0.9989], ["Ga", 0.5027, 0.4977, 0.0005], ["Ga", 0.6644, 0.8316, 0.0004], ["Ga", 0.5003, 0.9978, 0.0019], ["Ga", 0.6713, 0.3375, 0.9973], ["Ga", 0.8385, 0.6746, 1.0], ["Ga", 0.8322, 0.166, 0.999], ["N", 0.1659, 0.6664, 0.0144], ["N", 0.3348, 0.9989, 0.0149], ["N", 0.1746, 0.1677, 0.0129], ["N", 0.3352, 0.4968, 0.0144], ["N", 0.5, 0.8309, 0.0155], ["N", 0.5051, 0.3334, 0.014], ["N", 0.6671, 0.6669, 0.0143], ["N", 0.837, 0.9983, 0.0121], ["N", 0.6665, 0.1691, 0.0134], ["N", 0.8353, 0.504, 0.0133], ["N", 0.0065, 0.8395, 0.0137], ["N", 0.0, 0.3321, 0.0144], ["Ga", 0.166, 0.667, 0.0571], ["Ga", 0.3332, 1.0, 0.0571], ["Ga", 0.1678, 0.1661, 0.0562], ["Ga", 0.3339, 0.4991, 0.0572], ["Ga", 0.5005, 0.8332, 0.0577], ["Ga", 0.5009, 0.3329, 0.0566], ["Ga", 0.6667, 0.6666, 0.0569], ["Ga", 0.8346, 0.9998, 0.0559], ["Ga", 0.667, 0.1679, 0.0564], ["Ga", 0.833, 0.5003, 0.0564], ["Ga", 0.0011, 0.8347, 0.0564], ["Ga", 0.9998, 0.333, 0.0569], ["N", 0.0, 0.5, 0.071], ["N", 0.1667, 0.8333, 0.071], ["N", 0.0, 0.0, 0.071], ["N", 0.1667, 0.3333, 0.071], ["N", 0.3333, 0.6667, 0.071], ["N", 0.3333, 0.1667, 0.071], ["N", 0.5, 0.5, 0.071], ["N", 0.6667, 0.8333, 0.071], ["N", 0.5, 0.0, 0.071], ["N", 0.6667, 0.3333, 0.071], ["N", 0.8333, 0.6667, 0.071], ["N", 0.8333, 0.1667, 0.071], ["Ga", 0.0, 0.5, 0.114], ["Ga", 0.1667, 0.8333, 0.114], ["Ga", 0.0, 0.0, 0.114], ["Ga", 0.1667, 0.3333, 0.114], ["Ga", 0.3333, 0.6667, 0.114], ["Ga", 0.3333, 0.1667, 0.114], ["Ga", 0.5, 0.5, 0.114], ["Ga", 0.6667, 0.8333, 0.114], ["Ga", 0.5, 0.0, 0.114], ["Ga", 0.6667, 0.3333, 0.114], ["Ga", 0.8333, 0.6667, 0.114], ["Ga", 0.8333, 0.1667, 0.114], ["N", 0.1667, 0.6667, 0.128], ["N", 0.3333, 1.0, 0.128], ["N", 0.1667, 0.1667, 0.128], ["N", 0.3333, 0.5, 0.128], ["N", 0.5, 0.8333, 0.128], ["N", 0.5, 0.3333, 0.128], ["N", 0.6667, 0.6667, 0.128], ["N", 0.8333, 1.0, 0.128], ["N", 0.6667, 0.1667, 0.128], ["N", 0.8333, 0.5, 0.128], ["N", 0.0, 0.8333, 0.128], ["N", 1.0, 0.3333, 0.128], ["Ga", 0.1667, 0.6667, 0.1709], ["Ga", 0.3333, 1.0, 0.1709], ["Ga", 0.1667, 0.1667, 0.1709], ["Ga", 0.3333, 0.5, 0.1709], ["Ga", 0.5, 0.8333, 0.1709], ["Ga", 0.5, 0.3333, 0.1709], ["Ga", 0.6667, 0.6667, 0.1709], ["Ga", 0.8333, 1.0, 0.1709], ["Ga", 0.6667, 0.1667, 0.1709], ["Ga", 0.8333, 0.5, 0.1709], ["Ga", 0.0, 0.8333, 0.1709], ["Ga", 1.0, 0.3333, 0.1709], ["N", 0.0, 0.5, 0.185], ["N", 0.1667, 0.8333, 0.185], ["N", 0.0, 0.0, 0.185], ["N", 0.1667, 0.3333, 0.185], ["N", 0.3333, 0.6667, 0.185], ["N", 0.3333, 0.1667, 0.185], ["N", 0.5, 0.5, 0.185], ["N", 0.6667, 0.8333, 0.185], ["N", 0.5, 0.0, 0.185], ["N", 0.6667, 0.3333, 0.185], ["N", 0.8333, 0.6667, 0.185], ["N", 0.8333, 0.1667, 0.185], ["Ga", 0.0, 0.5, 0.2279], ["Ga", 0.1667, 0.8333, 0.2279], ["Ga", 0.0, 0.0, 0.2279], ["Ga", 0.1667, 0.3333, 0.2279], ["Ga", 0.3333, 0.6667, 0.2279], ["Ga", 0.3333, 0.1667, 0.2279], ["Ga", 0.5, 0.5, 0.2279], ["Ga", 0.6667, 0.8333, 0.2279], ["Ga", 0.5, 0.0, 0.2279], ["Ga", 0.6667, 0.3333, 0.2279], ["Ga", 0.8333, 0.6667, 0.2279], ["Ga", 0.8333, 0.1667, 0.2279], ["N", 0.1667, 0.6667, 0.2419], ["N", 0.3333, 1.0, 0.2419], ["N", 0.1667, 0.1667, 0.2419], ["N", 0.3333, 0.5, 0.2419], ["N", 0.5, 0.8333, 0.2419], ["N", 0.5, 0.3333, 0.2419], ["N", 0.6667, 0.6667, 0.2419], ["N", 0.8333, 1.0, 0.2419], ["N", 0.6667, 0.1667, 0.2419], ["N", 0.8333, 0.5, 0.2419], ["N", 0.0, 0.8333, 0.2419], ["N", 1.0, 0.3333, 0.2419], ["H", 0.3333, 1.0, 0.2643], ["H", 0.1667, 0.1667, 0.2643], ["H", 0.3333, 0.5, 0.2643], ["H", 0.5, 0.8333, 0.2643], ["H", 0.6667, 0.6667, 0.2643], ["H", 0.6667, 0.1667, 0.2643], ["H", 0.8333, 0.5, 0.2643], ["H", 0.0, 0.8333, 0.2643], ["H", 1.0, 0.3333, 0.2643], ["O", 0.9666, 0.496, 0.6574], ["O", 0.3253, 0.9206, 0.7025], ["O", 0.5171, 0.4748, 0.8481], ["O", 0.6139, 0.791, 0.9601], ["Al", 0.8863, 0.9761, 0.9004], ["Al", 0.4517, 0.5878, 0.8299], ["Ga", 0.6687, 0.6664, 0.9457], ["O", 0.5726, 0.0208, 0.8624], ["Ga", 0.6177, 0.7816, 0.7307], ["Ga", 0.9788, 0.1616, 0.6791], ["Ga", 0.6844, 0.4694, 0.8439], ["O", 0.2295, 0.4828, 0.7052], ["Ga", 0.4177, 0.8582, 0.7323], ["Ga", 0.2529, 0.0099, 0.8708], ["Al", 0.3318, 0.5367, 0.7719], ["O", 0.2805, 0.3667, 0.755], ["O", 0.2769, 0.8663, 0.8553], ["Ga", 0.4224, 0.8408, 0.8715], ["O", 0.4824, 0.5418, 0.7918], ["O", 0.5422, 0.8563, 0.7049], ["Ga", 0.6123, 0.509, 0.7781], ["O", 0.4672, 0.4762, 0.6524], ["O", 0.5292, 0.008, 0.6552], ["Al", 0.6539, 0.3407, 0.7255], ["Ga", 0.783, 0.7895, 0.8409], ["Ga", 0.1132, 0.6379, 0.7503], ["Ga", 0.0916, 0.0156, 0.8086], ["O", 0.2478, 0.9902, 0.7989], ["O", 0.5313, 0.4908, 0.96], ["O", 0.9361, 0.3732, 0.8039], ["Ga", 0.6662, 0.9834, 0.6753], ["O", 0.6692, 0.6665, 0.9068], ["O", 0.7465, 0.0051, 0.9061], ["Al", 0.8549, 0.445, 0.9353], ["O", 0.1581, 0.3403, 0.96], ["O", 0.1283, 0.0402, 0.8502], ["Ga", 0.6033, 0.896, 0.7992], ["O", 0.806, 0.65, 0.8575], ["O", 0.5472, 0.2265, 0.6989], ["O", 0.846, 0.7258, 0.9613], ["Ga", 0.4976, 0.3382, 0.671], ["Al", 0.1024, 0.5076, 0.6841], ["O", 0.6158, 0.7592, 0.8254], ["O", 0.0736, 0.4919, 0.8572], ["Ga", 0.2644, 0.8376, 0.8145], ["Al", 0.8217, 0.5127, 0.6687], ["O", 0.3938, 0.8314, 0.9112], ["Ga", 0.1122, 0.5212, 0.8169], ["O", 0.2766, 0.1112, 0.7394], ["O", 0.3405, 0.3024, 0.9193], ["O", 0.7372, 0.3433, 0.8581], ["O", 0.0867, 0.1607, 0.712], ["O", 0.5581, 0.1236, 0.9175], ["Al", 0.905, 0.3654, 0.8727], ["O", 0.3848, 0.6549, 0.8615], ["O", 0.712, 0.4565, 0.8026], ["O", 0.4275, 0.8431, 0.8068], ["O", 0.0302, 0.846, 0.7141], ["O", 0.668, 0.3818, 0.6521], ["Ga", 0.9237, 0.1959, 0.7985], ["Ga", 0.8419, 0.4314, 0.78], ["Al", 0.0928, 0.023, 0.73], ["O", 0.9668, 0.9888, 0.659], ["Ga", 0.4607, 0.7949, 0.9439], ["O", 0.9558, 0.2125, 0.7586], ["O", 0.7691, 0.5032, 0.706], ["O", 0.3939, 0.3615, 0.6999], ["O", 0.4051, 0.1732, 0.96], ["O", 0.005, 0.492, 0.9593], ["O", 0.5034, 0.0289, 0.7528], ["O", 0.8343, 0.6712, 0.6553], ["O", 0.0602, 0.1695, 0.8155], ["Al", 0.3667, 0.2975, 0.7355], ["O", 0.0468, 0.1373, 0.9003], ["O", 0.2339, 0.9862, 0.9109], ["Ga", 0.8586, 0.6748, 0.7281], ["O", 0.1129, 0.6741, 0.8031], ["O", 0.9167, 0.2193, 0.8595], ["O", 0.142, 0.2954, 0.6563], ["O", 0.0632, 0.04, 0.9561], ["O", 0.0982, 0.6404, 0.7064], ["Al", 0.1497, 0.8092, 0.6928], ["Ga", 0.8347, 0.2022, 0.7298], ["Ga", 0.4286, 0.0623, 0.6783], ["O", 0.8961, 0.5787, 0.9111], ["Ga", 0.7289, 0.1342, 0.9275], ["O", 0.7552, 0.7614, 0.7095], ["O", 0.5776, 0.3719, 0.9012], ["O", 0.4133, 0.1826, 0.8644], ["Ga", 0.8184, 0.8191, 0.6717], ["O", 0.8408, 0.9463, 0.8623], ["O", 0.7454, 0.6725, 0.7597], ["Al", 0.2274, 0.5068, 0.8751], ["O", 0.2802, 0.5286, 0.8108], ["O", 0.975, 0.3322, 0.7039], ["O", 0.4398, 0.6948, 0.7492], ["Ga", 0.3764, 0.0055, 0.937], ["O", 0.0191, 0.9798, 0.765], ["O", 0.7993, 0.0552, 0.7061], ["Ga", 0.1601, 0.2118, 0.9331], ["O", 0.9099, 0.8503, 0.811], ["Ga", 0.8397, 0.8535, 0.7752], ["Ga", 0.5796, 0.2125, 0.882], ["Ga", 0.1207, 0.343, 0.7338], ["O", 0.2509, 0.5755, 0.6549], ["O", 0.251, 0.8169, 0.753], ["O", 0.6929, 0.3711, 0.9563], ["Ga", 0.0814, 0.187, 0.8585], ["O", 0.312, 0.64, 0.962], ["O", 0.8255, 0.1428, 0.6549], ["O", 0.8418, 0.3154, 0.9094], ["O", 0.757, 0.3004, 0.7482], ["O", 0.1862, 0.8575, 0.9593], ["Ga", 0.3091, 0.4443, 0.6744], ["O", 0.6722, 0.8346, 0.655], ["O", 0.9294, 0.589, 0.7559], ["Ga", 0.4098, 0.3462, 0.8799], ["O", 0.3728, 0.1629, 0.6543], ["O", 0.7535, 0.0582, 0.8141], ["O", 0.1527, 0.8365, 0.656], ["Ga", 0.7488, 0.0502, 0.8576], ["O", 0.5433, 0.3701, 0.7494], ["O", 0.8271, 0.1674, 0.9601], ["O", 0.1547, 0.5038, 0.7599], ["O", 0.1745, 0.4904, 0.91], ["O", 0.9399, 0.8509, 0.9068], ["O", 0.7025, 0.8937, 0.7652], ["Al", 0.8227, 0.6692, 0.897], ["Ga", 0.0674, 0.8885, 0.9365], ["Al", 0.5104, 0.3379, 0.9389], ["O", 0.4781, 0.9542, 0.9625], ["Ga", 0.3358, 0.0105, 0.7626], ["Al", 0.1608, 0.4947, 0.9462], ["O", 0.2483, 0.3595, 0.8649]]}, "structure_after_r2scan": {"lattice_angstrom": [[9.567, 5.524, 0.0], [-9.567, 5.524, 0.0], [0.0, 0.0, 45.583]], "sites_fractional": [["Ga", 0.9984, 0.5, 0.6166], ["Ga", 0.1631, 0.8324, 0.6173], ["Ga", 0.9958, 0.9995, 0.6178], ["Ga", 0.1616, 0.3285, 0.6163], ["Ga", 0.3186, 0.6544, 0.6182], ["Ga", 0.3333, 0.1624, 0.615], ["Ga", 0.4943, 0.4986, 0.6128], ["Ga", 0.6636, 0.8326, 0.6147], ["Ga", 0.5005, 0.9986, 0.6152], ["Ga", 0.6645, 0.336, 0.6132], ["Ga", 0.833, 0.6692, 0.6137], ["Ga", 0.8313, 0.1653, 0.6155], ["N", 0.1616, 0.6662, 0.6021], ["N", 0.3327, 0.996, 0.6018], ["N", 0.1647, 0.1621, 0.6026], ["N", 0.3258, 0.4955, 0.6008], ["N", 0.4915, 0.8255, 0.6031], ["N", 0.4962, 0.3315, 0.6002], ["N", 0.6643, 0.666, 0.6012], ["N", 0.8313, 0.9988, 0.6009], ["N", 0.6657, 0.1681, 0.6015], ["N", 0.8343, 0.5024, 0.601], ["N", 0.9989, 0.8366, 0.6018], ["N", 0.9978, 0.3336, 0.6022], ["Ga", 0.1662, 0.6668, 0.5594], ["Ga", 0.3328, 0.9989, 0.5589], ["Ga", 0.1659, 0.1657, 0.5593], ["Ga", 0.3314, 0.4995, 0.5586], ["Ga", 0.4978, 0.8311, 0.5594], ["Ga", 0.4991, 0.3327, 0.5579], ["Ga", 0.6666, 0.6668, 0.5583], ["Ga", 0.8339, 0.9999, 0.5586], ["Ga", 0.6668, 0.1665, 0.5586], ["Ga", 0.8345, 0.5006, 0.5583], ["Ga", 0.0007, 0.8348, 0.559], ["Ga", 0.9999, 0.3337, 0.5591], ["N", 0.0, 0.5, 0.5445], ["N", 0.1667, 0.8333, 0.5445], ["N", 0.0, 0.0, 0.5445], ["N", 0.1667, 0.3333, 0.5445], ["N", 0.3333, 0.6667, 0.5445], ["N", 0.3333, 0.1667, 0.5445], ["N", 0.5, 0.5, 0.5445], ["N", 0.6667, 0.8333, 0.5445], ["N", 0.5, 0.0, 0.5445], ["N", 0.6667, 0.3333, 0.5445], ["N", 0.8333, 0.6667, 0.5445], ["N", 0.8333, 0.1667, 0.5445], ["Ga", 0.0, 0.5, 0.5016], ["Ga", 0.1667, 0.8333, 0.5016], ["Ga", 0.0, 0.0, 0.5016], ["Ga", 0.1667, 0.3333, 0.5016], ["Ga", 0.3333, 0.6667, 0.5016], ["Ga", 0.3333, 0.1667, 0.5016], ["Ga", 0.5, 0.5, 0.5016], ["Ga", 0.6667, 0.8333, 0.5016], ["Ga", 0.5, 0.0, 0.5016], ["Ga", 0.6667, 0.3333, 0.5016], ["Ga", 0.8333, 0.6667, 0.5016], ["Ga", 0.8333, 0.1667, 0.5016], ["N", 0.1667, 0.6667, 0.4875], ["N", 0.3333, 1.0, 0.4875], ["N", 0.1667, 0.1667, 0.4875], ["N", 0.3333, 0.5, 0.4875], ["N", 0.5, 0.8333, 0.4875], ["N", 0.5, 0.3333, 0.4875], ["N", 0.6667, 0.6667, 0.4875], ["N", 0.8333, 1.0, 0.4875], ["N", 0.6667, 0.1667, 0.4875], ["N", 0.8333, 0.5, 0.4875], ["N", 0.0, 0.8333, 0.4875], ["N", 1.0, 0.3333, 0.4875], ["Ga", 0.1667, 0.6667, 0.4446], ["Ga", 0.3333, 1.0, 0.4446], ["Ga", 0.1667, 0.1667, 0.4446], ["Ga", 0.3333, 0.5, 0.4446], ["Ga", 0.5, 0.8333, 0.4446], ["Ga", 0.5, 0.3333, 0.4446], ["Ga", 0.6667, 0.6667, 0.4446], ["Ga", 0.8333, 1.0, 0.4446], ["Ga", 0.6667, 0.1667, 0.4446], ["Ga", 0.8333, 0.5, 0.4446], ["Ga", 0.0, 0.8333, 0.4446], ["Ga", 1.0, 0.3333, 0.4446], ["N", 0.0, 0.5, 0.4306], ["N", 0.1667, 0.8333, 0.4306], ["N", 0.0, 0.0, 0.4306], ["N", 0.1667, 0.3333, 0.4306], ["N", 0.3333, 0.6667, 0.4306], ["N", 0.3333, 0.1667, 0.4306], ["N", 0.5, 0.5, 0.4306], ["N", 0.6667, 0.8333, 0.4306], ["N", 0.5, 0.0, 0.4306], ["N", 0.6667, 0.3333, 0.4306], ["N", 0.8333, 0.6667, 0.4306], ["N", 0.8333, 0.1667, 0.4306], ["Ga", 0.0, 0.5, 0.3876], ["Ga", 0.1667, 0.8333, 0.3876], ["Ga", 0.0, 0.0, 0.3876], ["Ga", 0.1667, 0.3333, 0.3876], ["Ga", 0.3333, 0.6667, 0.3876], ["Ga", 0.3333, 0.1667, 0.3876], ["Ga", 0.5, 0.5, 0.3876], ["Ga", 0.6667, 0.8333, 0.3876], ["Ga", 0.5, 0.0, 0.3876], ["Ga", 0.6667, 0.3333, 0.3876], ["Ga", 0.8333, 0.6667, 0.3876], ["Ga", 0.8333, 0.1667, 0.3876], ["N", 0.1667, 0.6667, 0.3736], ["N", 0.3333, 1.0, 0.3736], ["N", 0.1667, 0.1667, 0.3736], ["N", 0.3333, 0.5, 0.3736], ["N", 0.5, 0.8333, 0.3736], ["N", 0.5, 0.3333, 0.3736], ["N", 0.6667, 0.6667, 0.3736], ["N", 0.8333, 1.0, 0.3736], ["N", 0.6667, 0.1667, 0.3736], ["N", 0.8333, 0.5, 0.3736], ["N", 0.0, 0.8333, 0.3736], ["N", 1.0, 0.3333, 0.3736], ["H", 0.3333, 1.0, 0.3512], ["H", 0.1667, 0.1667, 0.3512], ["H", 0.3333, 0.5, 0.3512], ["H", 0.5, 0.8333, 0.3512], ["H", 0.6667, 0.6667, 0.3512], ["H", 0.6667, 0.1667, 0.3512], ["H", 0.8333, 0.5, 0.3512], ["H", 0.0, 0.8333, 0.3512], ["H", 1.0, 0.3333, 0.3512], ["Ga", 0.0002, 0.5, 0.0008], ["Ga", 0.1714, 0.8364, 0.9999], ["Ga", 0.0093, 0.0061, 0.9974], ["Ga", 0.1676, 0.3324, 0.0011], ["Ga", 0.3333, 0.6647, 0.0028], ["Ga", 0.345, 0.1676, 0.9992], ["Ga", 0.5037, 0.4987, 0.0007], ["Ga", 0.6652, 0.8328, 0.0005], ["Ga", 0.5012, 0.9992, 0.002], ["Ga", 0.6724, 0.3388, 0.9975], ["Ga", 0.8394, 0.6762, 0.0001], ["Ga", 0.8326, 0.1675, 0.9993], ["N", 0.1666, 0.6674, 0.0144], ["N", 0.336, 0.0007, 0.015], ["N", 0.1755, 0.1694, 0.013], ["N", 0.3363, 0.4982, 0.0145], ["N", 0.5009, 0.8321, 0.0155], ["N", 0.5067, 0.335, 0.0142], ["N", 0.6679, 0.6679, 0.0144], ["N", 0.8376, 0.9998, 0.0122], ["N", 0.6671, 0.1703, 0.0136], ["N", 0.8365, 0.5055, 0.0133], ["N", 0.0072, 0.841, 0.0139], ["N", 0.0009, 0.3332, 0.0145], ["Ga", 0.166, 0.6671, 0.0571], ["Ga", 0.3333, 0.0002, 0.0572], ["Ga", 0.168, 0.1664, 0.0563], ["Ga", 0.3339, 0.4992, 0.0572], ["Ga", 0.5005, 0.8334, 0.0577], ["Ga", 0.5011, 0.3331, 0.0567], ["Ga", 0.6668, 0.6667, 0.057], ["Ga", 0.8346, 1.0, 0.056], ["Ga", 0.667, 0.168, 0.0565], ["Ga", 0.8331, 0.5004, 0.0564], ["Ga", 0.0012, 0.8348, 0.0565], ["Ga", 0.9998, 0.3331, 0.057], ["N", 0.0, 0.5, 0.071], ["N", 0.1667, 0.8333, 0.071], ["N", 0.0, 0.0, 0.071], ["N", 0.1667, 0.3333, 0.071], ["N", 0.3333, 0.6667, 0.071], ["N", 0.3333, 0.1667, 0.071], ["N", 0.5, 0.5, 0.071], ["N", 0.6667, 0.8333, 0.071], ["N", 0.5, 0.0, 0.071], ["N", 0.6667, 0.3333, 0.071], ["N", 0.8333, 0.6667, 0.071], ["N", 0.8333, 0.1667, 0.071], ["Ga", 0.0, 0.5, 0.114], ["Ga", 0.1667, 0.8333, 0.114], ["Ga", 0.0, 0.0, 0.114], ["Ga", 0.1667, 0.3333, 0.114], ["Ga", 0.3333, 0.6667, 0.114], ["Ga", 0.3333, 0.1667, 0.114], ["Ga", 0.5, 0.5, 0.114], ["Ga", 0.6667, 0.8333, 0.114], ["Ga", 0.5, 0.0, 0.114], ["Ga", 0.6667, 0.3333, 0.114], ["Ga", 0.8333, 0.6667, 0.114], ["Ga", 0.8333, 0.1667, 0.114], ["N", 0.1667, 0.6667, 0.128], ["N", 0.3333, 1.0, 0.128], ["N", 0.1667, 0.1667, 0.128], ["N", 0.3333, 0.5, 0.128], ["N", 0.5, 0.8333, 0.128], ["N", 0.5, 0.3333, 0.128], ["N", 0.6667, 0.6667, 0.128], ["N", 0.8333, 1.0, 0.128], ["N", 0.6667, 0.1667, 0.128], ["N", 0.8333, 0.5, 0.128], ["N", 0.0, 0.8333, 0.128], ["N", 1.0, 0.3333, 0.128], ["Ga", 0.1667, 0.6667, 0.1709], ["Ga", 0.3333, 1.0, 0.1709], ["Ga", 0.1667, 0.1667, 0.1709], ["Ga", 0.3333, 0.5, 0.1709], ["Ga", 0.5, 0.8333, 0.1709], ["Ga", 0.5, 0.3333, 0.1709], ["Ga", 0.6667, 0.6667, 0.1709], ["Ga", 0.8333, 1.0, 0.1709], ["Ga", 0.6667, 0.1667, 0.1709], ["Ga", 0.8333, 0.5, 0.1709], ["Ga", 0.0, 0.8333, 0.1709], ["Ga", 1.0, 0.3333, 0.1709], ["N", 0.0, 0.5, 0.185], ["N", 0.1667, 0.8333, 0.185], ["N", 0.0, 0.0, 0.185], ["N", 0.1667, 0.3333, 0.185], ["N", 0.3333, 0.6667, 0.185], ["N", 0.3333, 0.1667, 0.185], ["N", 0.5, 0.5, 0.185], ["N", 0.6667, 0.8333, 0.185], ["N", 0.5, 0.0, 0.185], ["N", 0.6667, 0.3333, 0.185], ["N", 0.8333, 0.6667, 0.185], ["N", 0.8333, 0.1667, 0.185], ["Ga", 0.0, 0.5, 0.2279], ["Ga", 0.1667, 0.8333, 0.2279], ["Ga", 0.0, 0.0, 0.2279], ["Ga", 0.1667, 0.3333, 0.2279], ["Ga", 0.3333, 0.6667, 0.2279], ["Ga", 0.3333, 0.1667, 0.2279], ["Ga", 0.5, 0.5, 0.2279], ["Ga", 0.6667, 0.8333, 0.2279], ["Ga", 0.5, 0.0, 0.2279], ["Ga", 0.6667, 0.3333, 0.2279], ["Ga", 0.8333, 0.6667, 0.2279], ["Ga", 0.8333, 0.1667, 0.2279], ["N", 0.1667, 0.6667, 0.2419], ["N", 0.3333, 1.0, 0.2419], ["N", 0.1667, 0.1667, 0.2419], ["N", 0.3333, 0.5, 0.2419], ["N", 0.5, 0.8333, 0.2419], ["N", 0.5, 0.3333, 0.2419], ["N", 0.6667, 0.6667, 0.2419], ["N", 0.8333, 1.0, 0.2419], ["N", 0.6667, 0.1667, 0.2419], ["N", 0.8333, 0.5, 0.2419], ["N", 0.0, 0.8333, 0.2419], ["N", 1.0, 0.3333, 0.2419], ["H", 0.3333, 1.0, 0.2643], ["H", 0.1667, 0.1667, 0.2643], ["H", 0.3333, 0.5, 0.2643], ["H", 0.5, 0.8333, 0.2643], ["H", 0.6667, 0.6667, 0.2643], ["H", 0.6667, 0.1667, 0.2643], ["H", 0.8333, 0.5, 0.2643], ["H", 0.0, 0.8333, 0.2643], ["H", 1.0, 0.3333, 0.2643], ["O", 0.9695, 0.5005, 0.6579], ["O", 0.329, 0.9268, 0.7033], ["O", 0.5196, 0.4796, 0.8486], ["O", 0.6134, 0.7912, 0.9603], ["Al", 0.887, 0.979, 0.9009], ["Al", 0.4545, 0.5926, 0.8303], ["Ga", 0.6693, 0.6679, 0.9458], ["O", 0.5753, 0.0249, 0.8633], ["Ga", 0.6212, 0.7881, 0.7315], ["Ga", 0.9821, 0.1661, 0.6796], ["Ga", 0.6866, 0.4736, 0.8443], ["O", 0.2327, 0.488, 0.7057], ["Ga", 0.4217, 0.8644, 0.7333], ["Ga", 0.2544, 0.0137, 0.8713], ["Al", 0.3355, 0.5425, 0.7725], ["O", 0.2849, 0.373, 0.7557], ["O", 0.2792, 0.8705, 0.8562], ["Ga", 0.4249, 0.8443, 0.8719], ["O", 0.4859, 0.5472, 0.7923], ["O", 0.5456, 0.8629, 0.7057], ["Ga", 0.6161, 0.5154, 0.7786], ["O", 0.469, 0.4794, 0.6527], ["O", 0.5322, 0.0123, 0.6559], ["Al", 0.6578, 0.3467, 0.726], ["Ga", 0.7852, 0.7932, 0.8414], ["Ga", 0.1171, 0.644, 0.7511], ["Ga", 0.0941, 0.021, 0.8093], ["O", 0.2506, 0.9964, 0.7997], ["O", 0.5325, 0.4924, 0.9603], ["O", 0.9382, 0.3782, 0.8045], ["Ga", 0.6692, 0.988, 0.6759], ["O", 0.6698, 0.6681, 0.9069], ["O", 0.7471, 0.0074, 0.9067], ["Al", 0.8558, 0.447, 0.9355], ["O", 0.1593, 0.3425, 0.9602], ["O", 0.1293, 0.0433, 0.8509], ["Ga", 0.6057, 0.9012, 0.7998], ["O", 0.8088, 0.6538, 0.8579], ["O", 0.5516, 0.232, 0.6995], ["O", 0.8463, 0.728, 0.9616], ["Ga", 0.5009, 0.3431, 0.6716], ["Al", 0.1059, 0.5132, 0.6847], ["O", 0.6184, 0.764, 0.8259], ["O", 0.0755, 0.4958, 0.8577], ["Ga", 0.2676, 0.844, 0.8154], ["Al", 0.8249, 0.5177, 0.6692], ["O", 0.3947, 0.8341, 0.9114], ["Ga", 0.1146, 0.5265, 0.8173], ["O", 0.2809, 0.1176, 0.7403], ["O", 0.3416, 0.3055, 0.9196], ["O", 0.7394, 0.3479, 0.8586], ["O", 0.091, 0.1666, 0.7126], ["O", 0.5589, 0.1277, 0.9178], ["Al", 0.9069, 0.369, 0.8729], ["O", 0.3872, 0.6582, 0.8622], ["O", 0.7157, 0.4629, 0.8031], ["O", 0.4306, 0.8492, 0.8079], ["O", 0.0347, 0.8525, 0.7147], ["O", 0.6713, 0.3869, 0.6526], ["Ga", 0.926, 0.2011, 0.799], ["Ga", 0.8457, 0.4379, 0.7806], ["Al", 0.0973, 0.0295, 0.7307], ["O", 0.9692, 0.9928, 0.6593], ["Ga", 0.461, 0.7965, 0.944], ["O", 0.9591, 0.2188, 0.7591], ["O", 0.7733, 0.5091, 0.7066], ["O", 0.3964, 0.3657, 0.7005], ["O", 0.406, 0.1757, 0.9602], ["O", 0.0052, 0.4929, 0.9595], ["O", 0.5073, 0.0342, 0.7542], ["O", 0.8367, 0.6754, 0.6557], ["O", 0.0627, 0.175, 0.8159], ["Al", 0.3704, 0.3035, 0.7362], ["O", 0.0474, 0.14, 0.9007], ["O", 0.2353, 0.9915, 0.9114], ["Ga", 0.8624, 0.6812, 0.7286], ["O", 0.1158, 0.6804, 0.804], ["O", 0.9186, 0.2228, 0.86], ["O", 0.1452, 0.2995, 0.6568], ["O", 0.0644, 0.0427, 0.9566], ["O", 0.1025, 0.6465, 0.707], ["Al", 0.1539, 0.8151, 0.6933], ["Ga", 0.8382, 0.2081, 0.7305], ["Ga", 0.4323, 0.0677, 0.6789], ["O", 0.8974, 0.5817, 0.9115], ["Ga", 0.7293, 0.1372, 0.9277], ["O", 0.7572, 0.766, 0.7099], ["O", 0.58, 0.3764, 0.9016], ["O", 0.4143, 0.1865, 0.8651], ["Ga", 0.8213, 0.8232, 0.6722], ["O", 0.8425, 0.9495, 0.8629], ["O", 0.7501, 0.6789, 0.7603], ["Al", 0.2292, 0.51, 0.8754], ["O", 0.2828, 0.5341, 0.8114], ["O", 0.9791, 0.3376, 0.7045], ["O", 0.4435, 0.7005, 0.7499], ["Ga", 0.3773, 0.0082, 0.9372], ["O", 0.023, 0.9866, 0.7656], ["O", 0.8025, 0.0612, 0.7067], ["Ga", 0.1612, 0.214, 0.9334], ["O", 0.913, 0.8554, 0.8118], ["Ga", 0.844, 0.8598, 0.7759], ["Ga", 0.5813, 0.2172, 0.8824], ["Ga", 0.1248, 0.3491, 0.7346], ["O", 0.2538, 0.5801, 0.6554], ["O", 0.2548, 0.8228, 0.754], ["O", 0.6943, 0.3733, 0.9566], ["Ga", 0.0828, 0.1901, 0.8589], ["O", 0.3119, 0.642, 0.9622], ["O", 0.8286, 0.1464, 0.6553], ["O", 0.8438, 0.3182, 0.9096], ["O", 0.7608, 0.3068, 0.7488], ["O", 0.1868, 0.8609, 0.9597], ["Ga", 0.3119, 0.449, 0.675], ["O", 0.6758, 0.8394, 0.6555], ["O", 0.933, 0.595, 0.7564], ["Ga", 0.4122, 0.3508, 0.8803], ["O", 0.3762, 0.1677, 0.6549], ["O", 0.7565, 0.0629, 0.8146], ["O", 0.158, 0.8413, 0.6564], ["Ga", 0.7509, 0.0536, 0.858], ["O", 0.5477, 0.3775, 0.7496], ["O", 0.8264, 0.1694, 0.9605], ["O", 0.1589, 0.5101, 0.7605], ["O", 0.1754, 0.4922, 0.9102], ["O", 0.9406, 0.8537, 0.9072], ["O", 0.7062, 0.899, 0.7659], ["Al", 0.8242, 0.6721, 0.8974], ["Ga", 0.0689, 0.892, 0.9368], ["Al", 0.5116, 0.3399, 0.939], ["O", 0.4778, 0.9551, 0.9627], ["Ga", 0.3394, 0.0163, 0.7636], ["Al", 0.1612, 0.4964, 0.9464], ["O", 0.2496, 0.3623, 0.8655]]}, "definitions": "The barrier for holes is the channel's valence edge less the insulator's, and that for electrons is the insulator's conduction edge less the channel's. By our own rule, the glass's valence edge passes over one filled level for every 20 anions, which in oxides usually puts it 0.2 to 0.7 eV under the highest, and with nitrogen can put it further. Its conduction edge passes over up to as many empty levels that are spread over fewer than ten atoms.", "run_times": ["r²SCAN and HSE06 on the channel's crystal (4 atoms): 11 s on 16 vCPUs (Intel Xeon).", "melt, quench and vibrations of the glass with PET-MAD, 6 runs (125 atoms): 1,262 to 3,240 s each on 4 vCPUs (AMD EPYC, Intel Xeon).", "r²SCAN relaxation of the glass in the DFT code, 6 runs (125 atoms): 113 to 561 s each on 16 vCPUs (AMD EPYC, Intel Xeon).", "levels of the glass in the DFT code, once with HSE06 and twice with dielectric-dependent PBE0, 6 runs (125 atoms): 274 to 1,217 s each on 16 vCPUs (AMD EPYC, Intel Xeon).", "melt and quench of the insulator on the channel with PET-MAD, 10 runs (302 atoms): 738 to 2,242 s each on 16 vCPUs (AMD EPYC, Intel Xeon).", "r²SCAN relaxation of the stack in the DFT code, 10 runs (392 atoms): 345 to 750 s each on 16 vCPUs (AMD EPYC, Intel Xeon)."]}